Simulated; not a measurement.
{"formula": "TiMnCoGe", "space_group": "F-43m", "property": "large polarons", "method": {"name": "r²SCAN, by Fröhlich's model and Feynman's solution of it, from the band masses, the Born charges and the vibrations at Γ", "program": "dft", "known_error": "In our tests on six simple semiconductors and halides, the electrons' coupling lay within 20% of the value that follows from measurements in five (listed by Devreese, arXiv:cond-mat/0004497) and was half of it in CuCl (whose measured phonon we took from memory), and holes, edges of d or f bands and compounds of Pb, Bi or Po weren't tested."}, "notes": ["Masses are in electron masses, at the polar phonons' energy from each band edge, and α is the Fröhlich coupling. The model leaves out short-range forces, which can trap a carrier whatever its α.", "The remaining notes are on the crystal's structure and ground state.", "r²SCAN puts the magnetic metals Cr, Fe and Co too low in energy beside many of their compounds, so one that has been made can seem unstable, most of all where that element is among its competing phases.", "In an intermetallic compound, boride, carbide or silicide of a transition metal, the gap in r²SCAN can be too wide as well as too narrow."], "caution": "Some of these results are doubtful; see the notes after them.", "structure": {"cell": {"a": 5.768}, "sites": [["Ti", "4a", 0, 0, 0], ["Mn", "4c", 0.25, 0.25, 0.25], ["Co", "4d", 0.75, 0.75, 0.75], ["Ge", "4b", 0.5, 0.5, 0.5]], "relaxed_in": "r²SCAN", "starting_structure": "a calculated one from the Open Quantum Materials Database"}, "values": {"electron_frohlich_coupling": 0.377, "electron_polaron_binding_meV": 17, "electron_polaron_mass_m_e": 2.5, "hole_frohlich_coupling": 0.168, "hole_polaron_binding_meV": 7.6, "hole_polaron_mass_m_e": 0.52, "mean_longitudinal_polar_phonon_meV": 45}, "ground_state": {"method": "r²SCAN", "program": "dft", "energy_above_hull_meV_per_atom": 172, "magnetic_order": "none"}, "notes_on_the_results": {"notes": ["ε∞ is 31.48 and ε₀ is 56.4, and 1/ε∞ − 1/ε₀, as a mean over directions, is 0.0140. The longitudinal polar modes that screen most lie at about 46 meV.", "Electrons, at X: the conductivity mass is 2.4, and α uses ⟨√m⟩² = 2.4. Summed over the polar modes, α is 0.38, and with a mean phonon of 45 meV the length √(ħ/2mω) is 6.0 Å. The polaron is bound by 17.0 meV, and its mass is 2.5. Another valley at Γ, 0.12 eV further from the gap, is left out.", "Holes, at Γ: the conductivity mass is 0.51, and α uses ⟨√m⟩² = 0.47, over 3 bands. Summed over the polar modes, α is 0.17, and with a mean phonon of 45 meV the length √(ħ/2mω) is 13.4 Å. The polaron is bound by 7.6 meV, and its mass is 0.52.", "With so narrow a calculated gap, ε∞ and a light band's mass can be far off, and the polarons' values with them."]}, "run_times": {"this_property": ["r²SCAN DFPT Γ-point phonons, permittivity and Born charges with their ground state (4 atoms, 9×9×9 k-mesh, further k-points of its own for the field's response): 28 s on 4 vCPUs (AMD EPYC).", "r²SCAN single point with band energies, 4 runs (4 atoms, 8×8×8 k-mesh): from 4 s to 5 s (both of those: bands at 2 k-points) on 4 vCPUs (AMD EPYC), summing to 19 s.", "Together these used 3.1 vCPU-minutes."]}}